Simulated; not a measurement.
{"formula": "Mn3Ag0.25Cu0.75N", "space_group": "Pm-3m", "property": "random alloy", "of": {"alloy": "Mn3Ag1-xCuxN", "x": 0.75}, "method": {"name": "r²SCAN on a special quasirandom cell of 80 atoms, at 0 K and without the entropy of mixing", "program": "The DFT code, and icet 4.0 for the arrangement", "known_error": "We have no test on such alloys, and in our tests on eight alloys of two metals, the mixing energy missed the measured or fitted one by 17 meV per atom on average, and by 48 in Cu–Au."}, "notes": ["In our tests two codes' mixing energies differed by up to 1.3 meV per atom, which here would be 0.03 eV in the interaction parameter.", "In our tests on metals, r²SCAN made strong magnets' moments 14% too large on average, and gave moments to many that have no magnetic order, which can also shift a mixing energy.", "Without a U, r²SCAN's gap in a compound with moments on an open d shell can be several times too narrow, or missing.", "The cell holds only 4 Ag atoms, so it is a rough stand-in for a random alloy.", "The distances are means over each shared site's 12 nearest atoms."], "structure": {"cell": {"a": 3.958}, "sites": [["Mn", "3c", 0, 0.5, 0.5], [{"Ag": 0.25, "Cu": 0.75}, "1a", 0, 0, 0], ["N", "1b", 0.5, 0.5, 0.5]], "relaxed_in": "r²SCAN", "starting_structure": "one between the relaxed Mn3AgN and Mn3CuN, both begun in the structure of Mn3AgN, which is a measured one from the Crystallography Open Database"}, "values": {"mixing_energy_meV_per_atom": 1.5, "interaction_parameter_eV_per_shared_site": 0.039, "formation_energy_eV_per_atom": -0.319, "net_spin_moment_μB_per_atom": 2.15, "mean_sizes_of_spin_moments_in_atomic_spheres_μB": {"Mn": 3.21, "Cu": 0.05, "N": 0.06}, "density_g_per_cm3": 6.79, "volume_Å3_per_atom": 12.4, "volume_above_vegards_law_percent": 0.0, "mean_nearest_neighbour_distances_Å": {"Mn–Ag": 2.83, "Mn–Cu": 2.79}}, "ground_state": {"method": "r²SCAN", "program": "dft", "energy_above_hull_meV_per_atom": 27}, "notes_on_the_results": {"notes": ["Among measured and predicted phases the hull is of Mn3N2 (I4/mmm), Mn2Cu (I4/mmm) and Ag, and lies 26 meV per atom below the end members in this structure, from which the mixing energy is taken.", "The mixing energy takes the end members on the cell's own k-points, and would be 1.5 meV per atom with them on their usual meshes. In our tests on small cells of metals, the k-points left errors of up to 4 meV per atom in the mixing energy.", "The cell's spins were started in the ferromagnetic order that was found for Mn3CuN, but any on Ag as they lie in Mn3AgN. No other start was tried, so a lower state may exist, and a real alloy's spins may be disordered. The mixing energy is taken from each end member's own lowest state, which for Mn3AgN is ferromagnetic.", "On the final k-points the cell is left under a pressure of 0.2 GPa, so its volume is slightly too small.", "The structure is the supercell's average, in Mn3AgN's symmetry, and the atoms lie up to 0.06 Å from its sites. A learned potential took the relaxation's first steps, and DFT finished it.", "The formation energy is relative to antiferromagnetic δ-Mn (lower in r²SCAN than its usual form), fcc Cu, fcc Ag and N₂ molecules."]}, "run_times": {"this_property": ["r²SCAN single point, 10 runs (spin-polarised): from 6 s (5 atoms, 128 k-points) to 25 s (10 atoms, 432 k-points, light settings) on 4 vCPUs (AMD EPYC), summing to 2.1 min.", "r²SCAN single point (10 atoms, 864 k-points, spin-polarised): 10 s on 16 vCPUs (AMD EPYC).", "r²SCAN relaxation (5 atoms, 686 k-points, spin-polarised, 5 steps): 11 s on 4 vCPUs (AMD EPYC).", "r²SCAN relaxation, 3 runs (spin-polarised): from 7 s (5 atoms, 9×9×9 k-mesh, 5 steps) to 14 s (10 atoms, 294 k-points, 7 steps) on 16 vCPUs (AMD EPYC), summing to 29 s.", "r²SCAN single point, 13 runs (spin-polarised): from 9 s (5 atoms, 256 k-points) to 37 s (10 atoms, 432 k-points, light settings) on 4 vCPUs (Intel Xeon), summing to 4.1 min.", "r²SCAN single point, 2 runs (spin-polarised): 14 s (10 atoms, 1,024 k-points) and 15 min (80 atoms, 5×5×5 k-mesh) on 16 vCPUs (Intel Xeon).", "r²SCAN relaxation, 4 runs (spin-polarised): from 18 s (10 atoms, 294 k-points, 7 steps) to 28 min (80 atoms, 60 k-points, 6 steps) on 16 vCPUs (Intel Xeon), summing to 29 min.", "r²SCAN relaxation (5 atoms, 686 k-points, spin-polarised, 6 steps): 37 s on 4 vCPUs (Intel Xeon).", "r²SCAN single point with band energies (5 atoms, 12×12×12 k-mesh, bands at 140 k-points, spin-polarised): 17 s on 4 vCPUs (AMD EPYC).", "The learned potential PET-OMat, first guess at the structure, which DFT may not use (5 atoms): 8 s on 4 vCPUs (Intel Xeon).", "r²SCAN single point with band energies (5 atoms, 2,048 k-points, bands at 140 k-points, spin-polarised): 25 s on 4 vCPUs (Intel Xeon).", "The learned potential PET-OMat, relaxations of the shaken end members, with the choice of their supercell (80 atoms): 17 s on 4 vCPUs (Intel Xeon).", "icet and the learned potential PET-OMat, search for a special quasirandom structure, and its relaxation to start DFT from (80 atoms): 29 s on 4 vCPUs (Intel Xeon).", "Together these used 12 vCPU-hours.", "Its runs, timed or not, include those on its pure end members."]}}